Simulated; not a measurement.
{"formula": "Ba3Mn2O6", "space_group": "I4/mmm", "property": "plasma frequency and Fermi velocity", "method": {"name": "r²SCAN+U (U = 1.7 eV on Mn)", "program": "The DFT code and BoltzTraP2 26.3.1", "known_error": "In our tests on 28 metals, its plasma frequencies missed the measured ones by 13% in the median and were mostly too high, most of all in the magnets Fe and FeSn, at 1.7 and 2.6 times the measured."}, "notes": ["BoltzTraP2 interpolated the bands from 1056 irreducible k-points. The sums over the Fermi surface are at 300 K, without spin–orbit coupling. The plasma frequency is Drude's, unscreened. All electrons are taken to have one mean free path λ, which isn't calculated. Correlations that make electrons heavier are left out.", "These figures depend on the U, and this method can leave a real Mott insulator metallic.", "These are the figures of the magnetic order that is given, and can change much with that order.", "The remaining notes are on the crystal's structure and ground state.", "r²SCAN+U can choose the wrong magnetic order, or give one to a crystal that really has none."], "caution": "Some of these results are doubtful; see the notes after them.", "structure": {"cell": {"a": 3.948, "c": 21.745}, "sites": [["Ba", "2a", 0, 0, 0], ["Ba", "4e", 0, 0, 0.1831], ["Mn", "4e", 0, 0, 0.3995], ["O", "4e", 0, 0, 0.3084], ["O", "8g", 0, 0.5, 0.0872]], "relaxed_in": "r²SCAN+U (U = 1.7 eV on Mn)", "starting_structure": "a calculated one from the Alexandria database"}, "values": {"plasma_frequency_eV": 1.22, "rms_fermi_velocity_1e5_m_per_s": 2.32, "resistivity_times_mean_free_path_1e-16_ohm_m2": 94.0, "lowest_plasma_frequency_eV": 0.01, "highest_plasma_frequency_eV": 1.5, "resistivity_times_mean_free_path_along_best_axis_1e-16_ohm_m2": 62.7, "resistivity_times_mean_free_path_along_worst_axis_1e-16_ohm_m2": null}, "ground_state": {"method": "r²SCAN+U", "program": "dft", "energy_above_hull_meV_per_atom": 56, "magnetic_order": "antiferromagnetic", "kind_of_order_is_decided_in_this_method": false}, "notes_on_the_results": {"notes": ["The plasma frequency is 1.50 eV in the ab plane and 0.01 along c, with a root mean square of 1.22. On their own k-mesh, these sums have 0.16 states per eV and atom at the Fermi level.", "The resistivity times λ is 62.7 × 10⁻¹⁶ Ω m² in the ab plane and over 100000 along c, with a harmonic mean of 94.0. A product of over 999 isn't given as a value, since it is only rough, and the k-mesh's noise can make it far too low.", "A plasma frequency under 0.2 eV may be mostly the k-mesh's noise.", "In this method it has few carriers, whose number rests on a slight overlap of the bands, so these figures are only rough.", "The remaining notes are on the crystal's structure and ground state.", "The Mn ions lie on a symmetry axis and, by a rough count from the net moment, may have their d level partly filled, and no run started from a Jahn–Teller distortion that alternates from ion to ion. So r²SCAN+U could have missed a gap that needs such a distortion, or an order of the orbitals or charges.", "The crystal comes out as a metal with its U, which suits insulators: a U favours moments, and an order of charges or orbitals that would open a gap can be missed."]}, "run_times": {"this_property": ["r²SCAN+U single point with band energies, 11 runs (22 atoms, 400 k-points, spin-polarised): from 31 s (bands at 44 k-points) to 2.0 min (bands at 429 k-points) on 16 vCPUs (AMD EPYC), summing to 14 min.", "BoltzTraP2, band interpolation and Boltzmann transport, 5 runs (22 atoms, 8 bands): from 3 s (44 irreducible k-points) to 11 s (1,056 irreducible k-points) on 4 vCPUs, summing to 24 s.", "Together these used 3.9 vCPU-hours."]}}